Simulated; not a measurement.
{"formula": "Ca4MgS5", "space_group": "Immm", "property": "electronic permittivity and Born charges", "method": {"name": "HSE06 perturbation theory, with the ions held, on the structure from r²SCAN", "program": "dft", "known_error": "In our tests of HSE06 on 19 crystals without moments, the electronic permittivity was typically 2% from the measured one, and at worst 35% too low."}, "notes": ["The indices and the reflectance, at normal incidence, hold well below the gap and above the vibrations, and the polarisability is by Clausius and Mossotti's relation. A single permittivity is a mean over directions, and the single index and the reflectance follow from the mean electronic permittivity. The principal indices are listed lowest first, and the birefringence is their spread.", "Tensors have x along a and y in the plane of a and b, and a Born tensor is that of the atom at its site's listed position, with a row for each direction of the field. An element's sites are numbered in the structure's order.", "The structure's stability wasn't tested in HSE06.", "The remaining notes are on the crystal's structure and ground state.", "The gap in r²SCAN is typically 20 to 30% too narrow, by our tests."], "caution": "Some of these results are doubtful; see the notes after them.", "structure": {"cell": {"a": 3.95, "b": 5.636, "c": 19.79}, "sites": [["Ca", "4i", 0, 0, 0.1969], ["Ca", "4i", 0, 0, 0.4019], ["Mg", "2a", 0, 0, 0], ["S", "2d", 0.5, 0, 0.5], ["S", "4j", 0.5, 0, 0.0919], ["S", "4j", 0.5, 0, 0.2992]], "relaxed_in": "r²SCAN", "starting_structure": "a calculated one from the Alexandria database"}, "values": {"electronic_permittivity": 4.58, "refractive_index": 2.14, "principal_refractive_indices": [2.14, 2.141, 2.141], "birefringence": 0.001, "reflectance_below_the_gap": 0.132, "electronic_polarisability_Å3_per_formula_unit": 28.6, "electronic_permittivity_tensor": [[4.58, 0, 0], [0, 4.58, 0], [0, 0, 4.58]], "born_charges_e": [{"site": "Ca1", "mean": 2.33, "tensor": [[2.28, 0, 0], [0, 2.32, 0], [0, 0, 2.38]]}, {"site": "Ca2", "mean": 2.29, "tensor": [[2.3, 0, 0], [0, 2.27, 0], [0, 0, 2.32]]}, {"site": "Mg", "mean": 2.41, "tensor": [[2.49, 0, 0], [0, 2.46, 0], [0, 0, 2.27]]}, {"site": "S1", "mean": -2.34, "tensor": [[-2.33, 0, 0], [0, -2.42, 0], [0, 0, -2.29]]}, {"site": "S2", "mean": -2.34, "tensor": [[-2.39, 0, 0], [0, -2.28, 0], [0, 0, -2.34]]}, {"site": "S3", "mean": -2.32, "tensor": [[-2.27, 0, 0], [0, -2.32, 0], [0, 0, -2.35]]}]}, "ground_state": {"method": "r²SCAN", "program": "dft", "energy_above_hull_meV_per_atom": 28, "magnetic_order": "none"}, "notes_on_the_results": {"notes": ["Those differ slightly, which adds to the error of any difference between the runs, and can by itself fail a check.", "The field's first k-mesh was too coarse, so HSE06's response is from a finer one."]}, "run_times": {"this_property": ["HSE06 single point (10 atoms, 15 k-points): 9 s on 16 vCPUs (AMD EPYC).", "HSE06 DFPT permittivity and Born charges with their ground state (10 atoms, 15 k-points): 7.7 min on 16 vCPUs (AMD EPYC).", "r²SCAN DFPT permittivity and Born charges with their ground state (10 atoms, 15 k-points): 56 s on 4 vCPUs (AMD EPYC).", "r²SCAN DFPT permittivity and Born charges with their ground state (10 atoms, 40 k-points, further k-points of its own for the field's response): 16 s on 16 vCPUs (AMD EPYC).", "HSE06 DFPT permittivity and Born charges with their ground state (10 atoms, 48 k-points, further k-points of its own for the field's response): 51 s on 32 vCPUs (AMD EPYC).", "Together these used 2.7 vCPU-hours."]}}